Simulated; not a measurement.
{"formula": "Au3Sb", "space_group": "Pnma", "property": "optical response and colour of a metal", "method": {"name": "r²SCAN", "program": "dft", "known_error": "In our tests on 21 metals, its reflectance near 633 nm missed the measured one by 4 percentage points in the median, but by 19 to 28 in copper, TiN and AuAl₂, and in an earlier test by 38 in VN."}, "notes": ["The spectrum is that of independent particles, without local fields or spin–orbit coupling. The free electrons' damping isn't calculated, but taken as 0.1 eV. The transitions between bands are smeared by 0.1 eV, and their lifetimes, which would smooth peaks and dips, are left out.", "A reflectance is a flat surface's at normal incidence, and the colour is that of its mirror reflection in daylight. They and ε are means over polarisations. The film is free-standing and has that mean ε, and the sunlight is AM1.5G. The sphere is far smaller than the wavelength, and a value for a range is a mean over photon energy.", "r²SCAN puts the filled d bands of Au too high, so any transitions from them begin too low, in a true metal by some tenths of an eV.", "The lowest plasmon is taken as the first energy at which ε₁ rises through zero with an ε₂ under 2, or under 5 if that zero is sharp."], "caution": "The crystal's structure or ground state is in some doubt; see the notes after the results.", "structure": {"cell": {"a": 6.38, "b": 6.846, "c": 7.603}, "sites": [["Au", "4c", 0.1015, 0.25, 0.209], ["Au", "8d", 0.1932, 0.0357, 0.9023], ["Sb", "4c", 0.0753, 0.25, 0.59]], "relaxed_in": "r²SCAN", "starting_structure": "a calculated one from the Alexandria database"}, "values": {"unscreened_plasma_energy_of_free_electrons_eV": 4.42, "least_unscreened_plasma_energy_over_polarisations_eV": 3.45, "polarisation_of_plasmon_and_onset": "along b", "lowest_plasmon_eV": null, "interband_onset_eV": null, "reflectance_percent": {"450 nm": 66, "550 nm": 70, "633 nm": 73, "650 nm": 73}, "permittivity_at_633_nm": {"ε1": -18, "ε2": 24}, "interband_ε2": {"0.5 eV": 134, "0.75 eV": 89, "1 eV": 64, "1.25 eV": 49, "1.5 eV": 35, "2 eV": 22, "3 eV": 11, "5 eV": 5.6}, "plasmonic_quality_−ε1/ε2_at_633_nm": 0.76, "colour_CIELAB": {"L*": 87, "a*": 1, "b*": 4, "C*": 4}, "sunlight_absorbed_by_an_opaque_piece_percent": 27, "daylight_through_a_10_nm_film_percent": 19, "width_of_hyperbolic_range_eV": 0.0, "absorption_of_a_small_sphere_in_water_um2_per_um3": {"400 to 700 nm": 14, "700 to 1350 nm": 2.8}, "mean_interband_ε2_from_800_to_2500_nm": 69}, "ground_state": {"method": "r²SCAN", "program": "dft", "energy_above_hull_meV_per_atom": 69, "magnetic_order": "none"}, "notes_on_the_results": {"notes": ["The free electrons' plasma energy is 4.42 eV (4.7 along a, 5.0 along b and 3.4 along c). The plasmon is given for light polarised along b, where the crystal conducts best. That polarisation's ε₁ first rises through zero at 9.37 eV, but with an ε₂ of 2.1 that is too damped to count as a plasmon. With such a loss a zero counts only if its width is under a fifth of its energy, and this one's width is more than that energy. That polarisation has no plasmon up to 21 eV.", "For light polarised along b, the ε₂ of the transitions between bands is already over 1 at 0.3 eV, the lowest energy that is looked at, so no onset is given.", "The absorption of a small sphere of it in water has no strong, clear peak between 0.5 and 5 eV, but rises to 94 μm² per μm³ by 5 eV. The sphere's plasmon needs ε₁ near −3.5 and a small ε₂.", "From 0.59 eV to 0.77 eV, ε₁ is negative for one polarisation and positive for another. But to count as hyperbolic it has to be larger in size than ε₂ in both, and no such range is 0.05 eV wide. Within that stretch it comes nearest at 0.68 eV, where ε is −50 + 94i along a, −66 + 117i along b and 3.9 + 100i along c.", "The remaining notes are on the crystal's structure and ground state.", "Learned potentials relaxed some other structures of this formula and put them higher, and DFT didn't calculate them, so one may still be lower."]}, "run_times": {"this_property": ["r²SCAN single point with independent-particle optics (16 atoms, 200 k-points, 100-point k-mesh for the optics, 241 bands, k·p interpolation between the k-points): 90 s on 16 vCPUs (Intel Xeon)."]}}